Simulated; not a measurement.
{"formula": "Pb2ZnNpO6", "space_group": "P2_1/c", "property": "orbital make-up of the electronic states", "method": {"name": "r²SCAN+U (U = 1 eV on Np), with Löwdin's projections of the states", "program": "dft", "known_error": "We haven't tested it with a U on an f shell, and without a U another choice of orbitals often changes a share by 10 to 60% of itself, and typically moves a centre by 0.1 eV, or by 0.3 for an early metal's d and 0.7 for a metal's p."}, "notes": ["The DFT code projects the states on free atoms' orbitals, made orthogonal by Löwdin's method, and our own script averages over energy, so counts and shares are approximate.", "A shell's centre is the mean energy of the middle 80% of its filled states, over all its element's atoms, and its marks are the means around their 10% and 90% points. Its count includes its share of the bonds, so a formally empty shell has one too.", "What a shell has below the lowest energy that is counted, as in the 2s bands of N, O and F, is left out, so its count can be short.", "In our tests against measurement (in arXiv:1505.05245 and arXiv:2007.11150), r²SCAN put the d states of Zn and Cd 1.6 to 3.2 eV too high.", "Energies are from the valence-band top, and states are counted down to −12 eV, or −17 for Pb 6s and Zn 3d. A shell may have gaps between its marks, so its centre is a mean and needn't be a level. Weight in a distant band can pull a mark far out, and the centre too.", "The U lowers the filled states of the shell that it acts on and raises the empty ones, so these figures depend on its size.", "In reality the 5f states of Np are much changed by spin–orbit coupling and by correlation, which are left out, so their figures are only a rough guide.", "The shares of the highest filled and the lowest empty state are means over any states that are degenerate with them. Those within 0.3 eV can differ, since a flatter band nearby can outweigh that state.", "The rest of the states lies in shells that aren't named, such as most elements' outer s, or in no orbital, as between the atoms. Most metals' empty p shells aren't projected on, so their neighbours' counts and shares take in part of that weight.", "The d shell of Np is wide enough to take in part of the neighbours' states, so its weight in the filled states can be too high.", "These states are calculated without spin–orbit coupling, which would split Pb 6p.", "The remaining notes are on the crystal's structure and ground state.", "The ground state's moments on neptunium are the spins alone, without the orbital moments that spin–orbit coupling brings. The real moments on neptunium, and their order, may be quite different, or they may vanish.", "With spin–orbit coupling a gap in r²SCAN+U is usually too narrow, so it needn't be nearer the real one than the gap without.", "r²SCAN+U can choose the wrong magnetic order, or give one to a crystal that really has none."], "caution": "The crystal's structure or ground state is in some doubt; see the notes after the results.", "structure": {"cell": {"a": 5.778, "b": 5.809, "c": 10.094, "beta": 124.43}, "sites": [["Pb", "4e", 0.2321, 0.0352, 0.7445], ["Zn", "2a", 0, 0, 0], ["Np", "2d", 0.5, 0, 0.5], ["O", "4e", 0.1843, 0.0209, 0.2481], ["O", "4e", 0.2304, 0.7014, 0.0222], ["O", "4e", 0.3281, 0.2169, 0.029]], "relaxed_in": "r²SCAN+U (U = 1 eV on Np)", "starting_structure": "a calculated one from the Alexandria database"}, "values": {"filled_shells": {"Pb 6s": {"electrons_per_atom": 1.9, "centre_eV": -5.78, "lower_mark_eV": -7.6, "upper_mark_eV": -0.8}, "Pb 6p": {"electrons_per_atom": 0.8, "centre_eV": -3.4, "lower_mark_eV": -5.1, "upper_mark_eV": -1.6}, "Zn 3d": {"electrons_per_atom": 9.9, "centre_eV": -4.89, "lower_mark_eV": -5.5, "upper_mark_eV": -2.8}, "Np 6d": {"electrons_per_atom": 1.7, "centre_eV": -4.31, "lower_mark_eV": -7.5, "upper_mark_eV": -2.1}, "Np 5f": {"electrons_per_atom": 3.6, "centre_eV": -1.83, "lower_mark_eV": -3.7, "upper_mark_eV": -0.7}, "O 2p": {"electrons_per_atom": 4.8, "centre_eV": -2.6, "lower_mark_eV": -5.1, "upper_mark_eV": -0.9}}, "shares_within_0.3_eV_of_the_valence_band_top_percent": {"O 2p": 74, "Pb 6s": 17, "Np 5f": 3, "Pb 6p": 1, "the rest": 4}, "shares_within_0.3_eV_of_the_conduction_band_bottom_percent": {"Np 5f": 84, "O 2p": 10, "Pb 6p": 3, "the rest": 2}, "shares_of_the_highest_filled_state_percent": {"O 2p": 75, "Pb 6s": 17, "Np 5f": 4, "Pb 6p": 1, "the rest": 4}, "shares_of_the_lowest_empty_state_percent": {"Np 5f": 84, "O 2p": 7, "Pb 6p": 2, "the rest": 6}}, "ground_state": {"method": "r²SCAN+U", "program": "dft", "energy_above_hull_meV_per_atom": 52, "magnetic_order": "antiferromagnetic"}, "notes_on_the_results": {"notes": ["The remaining notes are on the crystal's structure and ground state.", "The electrons with a U may settle in several states, and this is the lowest that a search found in this cell."]}, "run_times": {"this_property": ["r²SCAN+U single point with density of states (20 atoms, 75 k-points, 700-point k-mesh for the density of states, spin-polarised): 7.8 min on 16 vCPUs (Intel Xeon)."]}}